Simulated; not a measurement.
{"formula": "CoGe", "space_group": "P2_13", "property": "surface energy and work function", "of": {"face": "(1 0 0)", "terminations": ["Co, with Ge at 0.13 Å, Ge at 0.94 Å, Co at 1.06 Å and Co at 2.32 Å beneath it as cut", "Co, with Ge at 0.11 Å beneath it as cut"]}, "method": {"name": "r²SCAN on a slab", "program": "dft"}, "notes": ["Those differ slightly, which adds to the error of any difference between the runs, and can by itself fail a check.", "The cut breaks 28.5 Co–Ge (2.36 to 2.58 Å), 19.0 Co–Co (2.78 to 2.83 Å) and 9.5 Ge–Ge (2.83 Å) bonds per nm², for the two new faces together.", "The slab's two sides differ, so its energy and stress are their means, and any pair of numbers is in the order of the terminations.", "The slab is bare and stoichiometric. A learned potential (PET-OMat) chose its cut and starting positions, from which r²SCAN relaxed it, with its middle held.", "The remaining notes are on the crystal's structure and ground state.", "A real form can lie above another if it is made at high pressure or temperature. DFT can also misrank two forms, as r²SCAN puts rutile above anatase, and hcp Co above bcc.", "r²SCAN puts the magnetic metals Cr, Fe and Co too low in energy beside many of their compounds, so one that has been made can seem unstable, most of all where that element is among its competing phases."], "caution": "Some of these results are doubtful; see the notes after them.", "values": {"mean_surface_energy_J_per_m2": null, "work_function_eV": null}, "structure": {"cell": {"a": 4.587}, "sites": [["Co", "4a", 0.1138, 0.1138, 0.1138], ["Ge", "4a", 0.4103, 0.4103, 0.4103]], "relaxed_in": "r²SCAN", "starting_structure": "a calculated one from the Materials Project", "slab": {"atoms": 48, "thickness_A": 13.8, "surface_cell": {"a": 6.47, "b": 6.5, "gamma": 90.0}}}, "ground_state": {"method": "r²SCAN", "program": "dft", "energy_above_hull_meV_per_atom": 84, "magnetic_order": "antiferromagnetic", "kind_of_order_is_decided_in_this_method": false}, "notes_on_the_results": {"notes": ["The slab, or the cell that it's set against, may not have kept the crystal's state of spins and orbitals. So its figures are unreliable, and none is given as a value.", "The remaining notes are on the crystal's structure and ground state.", "The crystal lies 84 meV per atom above another structure of this formula, one built by analogy with a form of NiGe, in space group Pnma.", "The magnetic order is undecided, since the lowest states are too close to rank with confidence. DFT often gives a metal weak moments that the real one lacks, so this one's may not be real.", "In its magnetic order, a distortion strains the crystal by up to 0.5% and shifts atoms by up to 0.02 Å, which is averaged out in the structure that is given."], "on_the_method": {"known_error": "None applies, since it gives no value."}}, "run_times": {"this_property": ["The learned potential PET-OMat, first guess at the structure, which DFT may not use (16 atoms): 8 s on 4 vCPUs (AMD EPYC).", "The learned potential PET-OMat, screening and relaxations of candidate slabs, 3 runs (at most 96 atoms): from 2.0 min (1 face) to 3.0 min (6 faces) on 16 vCPUs (AMD EPYC), summing to 7.8 min.", "r²SCAN relaxation in a fixed cell, with its SCF unconverged, 7 runs (spin-polarised, cell with vacuum): from 23 min (32 atoms, 36 k-points) to 2.7 h (64 atoms, 24 k-points) on 16 vCPUs, summing to 9.7 h.", "r²SCAN relaxation in a fixed cell, out of memory, 2 runs (64 atoms, 24 k-points, spin-polarised, cell with vacuum): 6 s each on 32 vCPUs (AMD EPYC).", "r²SCAN relaxation in a fixed cell, 3 runs (36 k-points, spin-polarised, cell with vacuum, 5 steps): from 59 min (32 atoms) to 4.3 h (48 atoms) on 32 vCPUs, summing to 7.7 h.", "r²SCAN single point, 4 runs (spin-polarised): from 3.5 min (16 atoms, 1,053 k-points) to 5.9 min (48 atoms, 81 k-points, cell with vacuum) on 16 vCPUs (AMD EPYC), summing to 19 min.", "r²SCAN single point (32 atoms, 81 k-points, spin-polarised, cell with vacuum): 16 min on 16 vCPUs (AMD EPYC).", "Together these used 413 vCPU-hours.", "These runs were for 5 cuts of its faces together."]}}